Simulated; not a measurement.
{"series": "XPS lines: H beside an impurity on one Si site of Si (at Si102) in a stack of SiO₂ on Si(001), by the impurity", "what_changes": "the impurity. The atom with the hole differs too, as each member says", "about": "These values are gathered from the members' own records, and the series may have further members that aren't given here. A pair of members is compared in the methods that have both. The methods disagree on it if two put it in opposite orders, each by more than any stated margin, and it's otherwise too close to tell if one is within that margin. Signs are counted likewise. A percentage is null where the mean size is within the margin. Agreement between methods doesn't show that they're right.", "quantities": [{"quantity": "the change that the defect makes in an atom's O 1s binding energy, in eV, with the defect in charge 0", "methods_and_checks": ["XPS binding energies by ΔSCF in VASP 6.6.1, with plane waves to 420 eV and PAW potentials, in the screened hybrid HSE06, the meta-GGA r²SCAN and the GGA PBEsol, each self-consistent. A binding energy is the total energy with one core electron taken from one atom, less the ground state's, with the atoms held. The valence electrons relax about the hole. The hole is spherical and has no spin, and the other core electrons are frozen, so there are no multiplets, spin–orbit splittings, satellites or widths. The structures were relaxed beforehand in our DFT code's HSE06. The runs have the one k-point (¼, ¼, ¼). The electron leaves the cell, and the hole's periodic images are removed by this study's own solution of Komsa and Pasquarello's model, with the layers' calculated optical permittivities. That leaves a lone hole at its nearest interface, with the thick layer on each side going on for ever, and with any layer of under 8.5 Å between them as it is. No layer has free carriers. The defect has the lowest form that a search found near its site, from starts that were built by rule or proposed by learned potentials. It's named as it was built, and its bonds show what it became. Only a few of the added and near atoms have a hole. Most near ones were picked for a bond to an added atom or for the largest change of their potential in our DFT code, so they aren't typical. Each charge has the spin that a search for lower electronic states found in our DFT code, and keeps it with the hole. Of the charges that stayed at the defect, those given are up to three that HSE06 has lowest as the Fermi level crosses the gap of Si, with the one at its top, and the neutral one of a bare O vacancy. None under −4 was tried, and those over +4 only for some impurities and added protons. The defect's own images are removed by that model too, with static permittivities, and its cell is lined up with the clean stack at the far atoms. Each binding energy is calculated as a difference from the same line in a gas, and put on an absolute scale by the measured O 1s at 539.9 eV in H₂O (as given in Huang, J. Chem. Theory Comput., 20, 7990, 2024). A shift uses no measured value. The valence edge of Si is its bulk's, at the layer's middle in the clean stack, in each functional's own bands, and a crystal's includes spin–orbit coupling. Its distance from this cell's last filled level is our DFT code's, with r²SCAN's for PBEsol. A measurement from the Fermi level is higher by that level's height over the edge. Against measurements, this study's HSE06 values (r²SCAN's at metals) were off on average by 0.32 eV (28.4%) in 55 shifts of atoms at interfaces or defects (with the right sign in 50 of the 51 of 0.3 eV or more), 0.33 eV (12.1%) in 16 shifts between layers (with the right sign in 16 of the 16 of 0.3 eV or more) and 0.42 eV (42% of a typical shift of 1 eV) in 38 lines counted from another element's or from a metal's Fermi level. Our marks are 25% with nine right signs in ten for each of the first two groups, and 0.5 eV for the third. By those, the first misses. Without GeO₂'s values, whose miss led us to change Ge's PAW file, the first group was 0.29 eV (26.6%) off, and the first misses. 49 more measured values have no calculated one. A measured peak's assignment to a bonding is itself often inferred, and some were measured on another shell, as Ga's and Ge's 3d. Of the shifts in the first two groups, O's 12 were 0.50 eV (32.1%) off. As a test of the frozen core, HSE06's shifts between gas molecules were set against all-electron ΔSCF in PySCF: O 1s was, on average over 15 shifts, 0.02 eV (1%) off. Each value is one atom's, in one small model, and atoms of one bonding differ by a few tenths of an eV in a glass. The core is frozen but for the hole."], "members": [{"member": "B in place of Si, with H (built at Si102), 3.5 Å into the Si from interface 1: O189, 3.6 Å from the defect's centre, with bonds to two Si", "HSE06": 0.1, "r²SCAN": 0.09, "PBEsol": 0.08}, {"member": "C in place of Si, with H (built at Si102), 3.7 Å into the Si from interface 1: O189, 3.8 Å from the defect's centre, with bonds to two Si", "HSE06": -0.02, "r²SCAN": -0.02, "PBEsol": -0.04}, {"member": "In in place of Si, with H (built at Si102), 3.2 Å into the Si from interface 1: O197, 4.5 Å from the defect's centre, with bonds to two Si", "HSE06": 0.16, "r²SCAN": 0.16, "PBEsol": 0.15}, {"member": "N in place of Si, with H (built at Si102), 3.5 Å into the Si from interface 1: O189, 3.8 Å from the defect's centre, with bonds to two Si", "HSE06": -0.04, "r²SCAN": -0.04, "PBEsol": -0.04}, {"member": "P in place of Si, with H (built at Si102), 3.2 Å into the Si from interface 1: O182, 5.0 Å from the defect's centre, with bonds to two Si", "HSE06": 0.02, "r²SCAN": 0.02, "PBEsol": 0.02}], "agreement": {"margin": 0.1, "all methods": {"on_each_member's_sign": {"agree": 1, "disagree": 0, "too_close_to_tell": 4}, "on_each_pair's_order": {"agree": 5, "disagree": 0, "too_close_to_tell": 5}}, "r²SCAN against HSE06": {"on_each_member's_sign": {"agree": 1, "disagree": 0, "too_close_to_tell": 4}, "on_each_pair's_order": {"agree": 5, "disagree": 0, "too_close_to_tell": 5}, "mean_difference": -0.002, "mean_absolute_difference_as_percent_of_the_mean_size": null, "mean_absolute_difference_in_changes_between_members_as_percent_of_their_mean_size": 3.8}, "PBEsol against HSE06": {"on_each_member's_sign": {"agree": 1, "disagree": 0, "too_close_to_tell": 4}, "on_each_pair's_order": {"agree": 5, "disagree": 0, "too_close_to_tell": 5}, "mean_difference": -0.01, "mean_absolute_difference_as_percent_of_the_mean_size": null, "mean_absolute_difference_in_changes_between_members_as_percent_of_their_mean_size": 11.5}}}, {"quantity": "the change that the defect makes in an atom's Si 2p binding energy, in eV, with the defect in charge 0", "methods_and_checks": ["XPS binding energies by ΔSCF in VASP 6.6.1, with plane waves to 420 eV and PAW potentials, in the screened hybrid HSE06, the meta-GGA r²SCAN and the GGA PBEsol, each self-consistent. A binding energy is the total energy with one core electron taken from one atom, less the ground state's, with the atoms held. The valence electrons relax about the hole. The hole is spherical and has no spin, and the other core electrons are frozen, so there are no multiplets, spin–orbit splittings, satellites or widths. The structures were relaxed beforehand in our DFT code's HSE06. The runs have the one k-point (¼, ¼, ¼). The electron leaves the cell, and the hole's periodic images are removed by this study's own solution of Komsa and Pasquarello's model, with the layers' calculated optical permittivities. That leaves a lone hole at its nearest interface, with the thick layer on each side going on for ever, and with any layer of under 8.5 Å between them as it is. No layer has free carriers. The defect has the lowest form that a search found near its site, from starts that were built by rule or proposed by learned potentials. It's named as it was built, and its bonds show what it became. Only a few of the added and near atoms have a hole. Most near ones were picked for a bond to an added atom or for the largest change of their potential in our DFT code, so they aren't typical. Each charge has the spin that a search for lower electronic states found in our DFT code, and keeps it with the hole. Of the charges that stayed at the defect, those given are up to three that HSE06 has lowest as the Fermi level crosses the gap of Si, with the one at its top, and the neutral one of a bare O vacancy. None under −4 was tried, and those over +4 only for some impurities and added protons. The defect's own images are removed by that model too, with static permittivities, and its cell is lined up with the clean stack at the far atoms. Each binding energy is calculated as a difference from the same line in a gas, and put on an absolute scale by the measured Si 2p at 107.3 eV in SiH₄ (as given in Ozaki, arXiv:1607.05544, 2016). A shift uses no measured value. The valence edge of Si is its bulk's, at the layer's middle in the clean stack, in each functional's own bands, and a crystal's includes spin–orbit coupling. Its distance from this cell's last filled level is our DFT code's, with r²SCAN's for PBEsol. A measurement from the Fermi level is higher by that level's height over the edge. Against measurements, this study's HSE06 values (r²SCAN's at metals) were off on average by 0.32 eV (28.4%) in 55 shifts of atoms at interfaces or defects (with the right sign in 50 of the 51 of 0.3 eV or more), 0.33 eV (12.1%) in 16 shifts between layers (with the right sign in 16 of the 16 of 0.3 eV or more) and 0.42 eV (42% of a typical shift of 1 eV) in 38 lines counted from another element's or from a metal's Fermi level. Our marks are 25% with nine right signs in ten for each of the first two groups, and 0.5 eV for the third. By those, the first misses. Without GeO₂'s values, whose miss led us to change Ge's PAW file, the first group was 0.29 eV (26.6%) off, and the first misses. 49 more measured values have no calculated one. A measured peak's assignment to a bonding is itself often inferred, and some were measured on another shell, as Ga's and Ge's 3d. Of the shifts in the first two groups, Si's 36 were 0.20 eV (10.8%) off. As a test of the frozen core, HSE06's shifts between gas molecules were set against all-electron ΔSCF in PySCF: Si 2p was, on average over 5 shifts, 0.26 eV (12%) too large. Each value is one atom's, in one small model, and atoms of one bonding differ by a few tenths of an eV in a glass. The core is frozen but for the hole."], "members": [{"member": "B in place of Si, with H (built at Si102), 3.5 Å into the Si from interface 1: Si114, bonded to the added H, with bonds to three Si and one H", "HSE06": 0.68}, {"member": "In in place of Si, with H (built at Si102), 3.2 Å into the Si from interface 1: Si111, bonded to the added H, with bonds to three Si and one H", "HSE06": 0.38, "r²SCAN": 0.37, "PBEsol": 0.29}, {"member": "In in place of Si, with H (built at Si102), 3.2 Å into the Si from interface 1: Si91, bonded to the added In, with bonds to three Si and one In", "HSE06": -0.41, "r²SCAN": -0.4, "PBEsol": -0.34}, {"member": "N in place of Si, with H (built at Si102), 3.5 Å into the Si from interface 1: Si114, bonded to the added H, with bonds to three Si and one H", "HSE06": -0.16, "r²SCAN": -0.14, "PBEsol": -0.18}, {"member": "N in place of Si, with H (built at Si102), 3.5 Å into the Si from interface 1: Si94, bonded to the added N, with bonds to three Si and one N", "HSE06": 0.94, "r²SCAN": 0.93, "PBEsol": 0.83}, {"member": "P in place of Si, with H (built at Si102), 3.2 Å into the Si from interface 1: Si114, bonded to the added H, with bonds to three Si and one H", "HSE06": -0.24, "r²SCAN": -0.22, "PBEsol": -0.25}, {"member": "P in place of Si, with H (built at Si102), 3.2 Å into the Si from interface 1: Si116, 4.4 Å from the defect's centre, with bonds to four Si", "HSE06": -0.02, "r²SCAN": -0.02, "PBEsol": -0.02}], "agreement": {"margin": 0.1, "all methods": {"on_each_member's_sign": {"agree": 5, "disagree": 0, "too_close_to_tell": 1}, "on_each_pair's_order": {"agree": 13, "disagree": 0, "too_close_to_tell": 2}}, "r²SCAN against HSE06": {"on_each_member's_sign": {"agree": 5, "disagree": 0, "too_close_to_tell": 1}, "on_each_pair's_order": {"agree": 14, "disagree": 0, "too_close_to_tell": 1}, "mean_difference": 0.005, "mean_absolute_difference_as_percent_of_the_mean_size": 3.3, "mean_absolute_difference_in_changes_between_members_as_percent_of_their_mean_size": 2.9}, "PBEsol against HSE06": {"on_each_member's_sign": {"agree": 5, "disagree": 0, "too_close_to_tell": 1}, "on_each_pair's_order": {"agree": 13, "disagree": 0, "too_close_to_tell": 2}, "mean_difference": -0.0267, "mean_absolute_difference_as_percent_of_the_mean_size": 14.0, "mean_absolute_difference_in_changes_between_members_as_percent_of_their_mean_size": 13.5}}}]}